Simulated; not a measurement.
{"formula": "SrHfVO5", "space_group": "C2/c", "property": "surface energy and band edges", "of": {"face": "(1 0 0)", "termination": "O, with O at 0.53 Å and SrHfVO at 1.13 Å beneath it as cut"}, "method": {"name": "r²SCAN+U (U = 1 eV on V) on a slab, with HSE06 for the band edges that are marked so", "program": "dft", "known_error": "Magnets with a gap are untested, and on ten faces of other crystals ionisation energies were on average 0.8 eV too low in r²SCAN and 0.4 eV off in HSE06, and up to 1.7 and 1.1 too low. No slab in those tests had a U."}, "notes": ["The slab was started in the crystal's magnetic order, and no other was tried at the face.", "The band edges are the crystal's own, and leave out the face's states in the gap.", "The moments are sizes, for each element's outermost atoms, however deep those lie. Each is within a sphere whose radius is about 0.4 of its atom's shortest bond, so a change in that bond at the face changes the value by that alone.", "The cut breaks 5.6 Hf–O (2.13 Å) and 5.6 Sr–O (2.59 Å) bonds per nm², for the two new faces together.", "In the slab's middle, the orbitals that have a U started from the crystal's own filling. Near its faces they went on from a thinner slab's, which had started from that too. The free atoms were slightly shaken. The outer ions' other fillings weren't searched, and one may lie lower.", "The slab is bare and stoichiometric. A learned potential (PET-OMat) chose its cut and starting positions, from which r²SCAN+U relaxed it, with its middle held. A reconstruction may have been missed.", "The values leave out spin–orbit coupling.", "The remaining notes are on the crystal's structure and ground state.", "r²SCAN+U can choose the wrong magnetic order, or give one to a crystal that really has none.", "A U can give moments to a compound with one d electron that really has none, as it does the metal SrVO₃, and VO₂, whose ions really pair."], "caution": "Some of these results are doubtful; see the notes after them.", "structure": {"cell": {"a": 6.863, "b": 9.468, "c": 7.537, "beta": 112.28}, "sites": [["Sr", "4e", 0, 0.3279, 0.25], ["Hf", "4a", 0, 0, 0], ["V", "4e", 0, 0.6792, 0.25], ["O", "4e", 0, 0.0733, 0.25], ["O", "8f", 0.0953, 0.2053, 0.61], ["O", "8f", 0.1785, 0.4412, 0.915]], "relaxed_in": "r²SCAN+U (U = 1 eV on V)", "starting_structure": "a calculated one from the Alexandria database", "slab": {"atoms": 96, "thickness_A": 19.1, "surface_cell": {"a": 7.54, "b": 9.47, "gamma": 90.0}}}, "values": {"surface_energy_J_per_m2": 0.66, "ionisation_energy_eV": 4.32, "electron_affinity_eV": 3.51, "ionisation_energy_hse06_eV": 5.36, "electron_affinity_hse06_eV": 2.94, "gap_at_face_eV": 0.63, "filled_surface_states_above_valence_top_eV": 0.18, "tensile_surface_stress_averaged_over_directions_N_per_m": 2.0, "outer_atoms_move_out_from_slab_middle_A": {"O": -0.1}, "moment_within_spheres_of_topmost_atoms_μB": {"V": 0.68}, "their_moment_within_spheres_in_the_crystal_μB": {"V": 0.73}}, "ground_state": {"method": "r²SCAN+U", "program": "dft", "energy_above_hull_meV_per_atom": 66, "magnetic_order": "ferromagnetic", "kind_of_order_is_decided_in_this_method": false}, "notes_on_the_results": {"notes": ["In HSE06 the crystal and the slab may have their open shells in different states, so its band edges are less sure.", "The remaining notes are on the crystal's structure and ground state.", "The magnetic order is undecided, since the lowest states are too close to rank with confidence.", "The gap depends on the order: in r²SCAN+U and on the same k-points, another state, with opposed spins and no net moment, has a gap that is 0.31 eV wider."]}, "run_times": {"this_property": ["The learned potential PET-OMat, first guess at the structure, which DFT may not use (16 atoms): 15 s on 4 vCPUs (AMD EPYC).", "The learned potential PET-OMat, screening and relaxations of candidate slabs, 3 runs (at most 96 atoms): from 1.7 min (1 face) to 15 min (13 faces) on 16 vCPUs, summing to 19 min.", "r²SCAN+U relaxation in a fixed cell, 7 runs (spin-polarised): from 48 s (16 atoms, 140 k-points, 7 steps) to 13 min (96 atoms, 9 k-points, cell with vacuum, 7 steps) on 16 vCPUs, summing to 42 min.", "r²SCAN+U single point, 8 runs (spin-polarised): from 13 s (16 atoms, 140 k-points) to 4.7 min (64 atoms, 12 k-points, cell with vacuum) on 16 vCPUs, summing to 16 min.", "r²SCAN+U single point with band energies, 2 runs (spin-polarised): 14 s (16 atoms, 100 k-points, bands at 1 k-point) and 8.3 min (96 atoms, 12 k-points, bands at 17 k-points, cell with vacuum) on 16 vCPUs (Intel Xeon).", "r²SCAN+U single point with band energies (16 atoms, 30 k-points, bands at 1 k-point, spin-polarised): 19 s on 4 vCPUs (Intel Xeon).", "HSE06 single point with band energies (16 atoms, 30 k-points, bands at 2 k-points, spin-polarised): 78 s on 16 vCPUs (Intel Xeon).", "HSE06 single point (64 atoms, 6 k-points, spin-polarised, cell with vacuum): 2.2 h on 32 vCPUs (Intel Xeon).", "Together these used 92 vCPU-hours.", "These runs were for 3 cuts of its faces together."]}}